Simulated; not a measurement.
{"formula": "PbCd2ZnF8", "space_group": "P2/m", "property": "refractive index and optical absorption", "method": {"name": "r²SCAN by independent particles, moved to HSE06's gap, without excitons, local fields, phonons or spin–orbit coupling", "program": "dft", "known_error": "In our tests on 54 crystals with direct gaps over 1.2 eV, it missed the refractive index measured below the gap by 3% on average, while Abbe numbers were about a quarter too high, and absorption near the edge was often only half the measured."}, "notes": ["If p, d or f levels of Pb form a band edge, spin–orbit coupling mixes them, which can shrink the spread between polarisations.", "The onsets share the error of HSE06's gap. In our tests on ten halides of Tl or Pb, HSE06 without spin–orbit coupling missed the measured gap by 0.3 eV on average, either way.", "In our tests on five halides of Tl or Pb, HSE06's gap with the coupling was 0.4 to 1.0 eV narrower than the measured one.", "Coordinates of k are in the reciprocal axes of the conventional cell.", "The remaining notes are on the crystal's structure and ground state.", "Without spin–orbit coupling, the gap in r²SCAN of a halide of Tl or Pb is typically about 10% too narrow.", "With spin–orbit coupling a gap in r²SCAN is usually too narrow, so it needn't be nearer the real one than the gap without."], "caution": "Some of these results are doubtful; see the notes after them.", "values": {"refractive_index_at_long_wavelengths": 1.62, "electronic_permittivity": 2.63, "refractive_index_at_589_nm": 1.64, "refractive_index_at_589_nm_by_polarisation": {"at 34° from a": 1.63, "at 34° from c": 1.64, "along b": 1.67}, "birefringence_at_long_wavelengths": 0.037, "birefringence_at_589_nm": 0.038, "abbe_number": 40, "onset_of_direct_absorption_at_1_per_μm_eV": 5.27, "onset_above_band_gap_eV": 0.35, "onset_of_direct_absorption_at_10_per_μm_eV": 5.47, "direct_absorption_at_589_nm_per_μm": 0, "efficiency_of_an_ideal_solar_cell_0.5_μm_thick_by_direct_absorption_percent": 0.0}, "structure": {"cell": {"a": 5.031, "b": 7.047, "c": 5.112, "beta": 90.72}, "sites": [["Pb", "1a", 0, 0, 0], ["Cd", "2l", 0.5, 0.2659, 0.5], ["Zn", "1b", 0, 0.5, 0], ["F", "2m", 0.3717, 0, 0.7146], ["F", "2n", 0.3089, 0.5, 0.733], ["F", "4o", 0.167, 0.2876, 0.2148]], "relaxed_in": "r²SCAN", "starting_structure": "a calculated one from the Alexandria database"}, "ground_state": {"method": "r²SCAN", "program": "dft", "energy_above_hull_meV_per_atom": 64, "magnetic_order": "none"}, "notes_on_the_results": {"notes": ["Every transition is moved up by 1.01 eV, which makes the least direct gap 5.26 eV, as in HSE06. The band gap in HSE06 is 4.92 eV, and without phonons nothing is absorbed between the two.", "The transition across r²SCAN's least direct gap, at the zone-boundary point k = (0, 0, 0.5), is allowed: its Kane energy 2|p|²/m is 1.49 eV, as a mean over polarisations.", "Some polarisation reaches 1 per μm at 5.26 eV, and at 5.60 eV all of them do, a spread of 0.33 eV. The first polarisation lies at 6° from c and the last along b, 90° apart.", "Up to 12 eV, the mean ε₂, smoothed by 0.1 eV, has peaks of 2.1 at 5.8 eV, 2.3 at 7.8 eV and 2.0 at 9.0 eV.", "Spin–orbit coupling, which is left out, narrows the least direct gap by 0.17 eV, and may move the onsets by as much."]}, "run_times": {"this_property": ["HSE06 single point with band energies (12 atoms, 36 k-points, bands at 6 k-points): 23 s on 16 vCPUs (Intel Xeon).", "r²SCAN single point with independent-particle optics (12 atoms, 96 k-points, 48-point k-mesh for the optics, 100 bands, k·p interpolation between the k-points): 64 s on 4 vCPUs (Intel Xeon).", "r²SCAN single point with independent-particle optics (12 atoms, 96 k-points, 1 k-point for the optics, 22 empty bands): 34 s on 4 vCPUs (Intel Xeon).", "Together these used 13 vCPU-minutes."]}}